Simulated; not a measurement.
{"formula": "LiSc2MgHg4", "space_group": "R-3m", "property": "electric field gradients and quadrupole couplings", "method": {"name": "r²SCAN", "program": "dft", "known_error": "These runs use's own PAW data, which differ from the ground state's."}, "notes": ["The gradients are for atoms at rest. Vzz is the tensor's principal value of largest size. A coupling is the size of eQVzz/h, for the isotope's tabulated quadrupole moment Q (Stone, IAEA, INDC(NDS)-0833, 2021). A site's number counts its element's sites in the structure's order.", "Spin–orbit coupling is left out, which can move the gradients at and beside Hg. In our tests it moved some heavy elements' by next to nothing, and Bi's in Bi₂Se₃ by over half."], "caution": "Some of these results are doubtful; see the notes after them.", "values": {"sites": {"Li": {"Vzz_1e21_V_per_m2": -0.01}, "Sc": {"Vzz_1e21_V_per_m2": 0.09, "asymmetry": 0.0, "isotope": "45Sc", "quadrupole_coupling_size_MHz": 0.463, "highest_NQR_line_MHz": 0.099}, "Mg": {"Vzz_1e21_V_per_m2": 0.08, "asymmetry": 0.0, "isotope": "25Mg", "quadrupole_coupling_size_MHz": 0.377, "highest_NQR_line_MHz": 0.113}, "Hg1": {"Vzz_1e21_V_per_m2": 2.15, "asymmetry": 0.0, "Vzz_axis": "along c (along its bonds to Li and Sc)", "isotope": "201Hg", "quadrupole_coupling_size_MHz": 20.2, "highest_NQR_line_MHz": 10.1}, "Hg2": {"Vzz_1e21_V_per_m2": -1.03, "asymmetry": 0.0, "Vzz_axis": "along c (along its bonds to Mg and Sc)", "isotope": "201Hg", "quadrupole_coupling_size_MHz": 9.63, "highest_NQR_line_MHz": 4.82}}}, "structure": {"cell": {"a": 4.838, "c": 23.704}, "sites": [["Li", "3a", 0, 0, 0], ["Sc", "6c", 0, 0, 0.2492], ["Mg", "3b", 0, 0, 0.5], ["Hg", "6c", 0, 0, 0.1218], ["Hg", "6c", 0, 0, 0.3723]], "relaxed_in": "r²SCAN", "starting_structure": "a calculated one from the Alexandria database"}, "ground_state": {"method": "r²SCAN", "program": "dft", "energy_above_hull_meV_per_atom": 0, "magnetic_order": "none"}, "notes_on_the_results": {"notes": ["At Hg1, a coarser mesh of k-points changes the gradient by 9%.", "At Hg2, a coarser mesh of k-points changes the gradient by 7%.", "At Li, Sc and Mg, a coarser mesh of k-points may change the gradient by up to a quarter, or by 0.04 × 10²¹ V/m² where it is small.", "We haven't compared a gradient at Hg1 and Hg2 with measurement, so the known error doesn't cover it.", "At Li the asymmetry comes out as 0.00, and 7Li's coupling and highest NQR line as 0.0054 and 0.0027 MHz. Only Vzz is given as a value, and it shows only that the gradient is near zero, since in a metal so small a one may be mostly the k-mesh's noise."]}, "run_times": {"this_property": ["r²SCAN single point with electric field gradients (8 atoms, 2,916 k-points): 91 s on 4 vCPUs (Intel Xeon).", "r²SCAN single point with electric field gradients on a coarser k-mesh as a check (8 atoms, 1,323 k-points): 85 s on 4 vCPUs (Intel Xeon).", "Together these used 12 vCPU-minutes."]}}